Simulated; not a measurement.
{"formula": "RbLiUS3", "space_group": "Cmcm", "property": "electric field gradients and quadrupole couplings", "method": {"name": "r²SCAN+rVV10", "program": "dft", "known_error": "In our tests on 74 crystals, none a known magnet or with a U, 83 quadrupole couplings lay typically 10% from the measured ones, but small ones can be far off, and in four salts with nearly degenerate d orbitals Fe's Mössbauer splittings were mostly 1.6 to 3 times too large."}, "notes": ["The gradients are for atoms at rest. Vzz is the tensor's principal value of largest size. A coupling is the size of eQVzz/h, for the isotope's tabulated quadrupole moment Q (Stone, IAEA, INDC(NDS)-0833, 2021). A site's number counts its element's sites in the structure's order.", "Spin–orbit coupling is left out, which can move the gradients at and beside U. In our tests it moved some heavy elements' by next to nothing, and Bi's in Bi₂Se₃ by over half.", "The gradients are those of the magnetic state, whose order, uneven filling of the orbitals or slight distortion can give a site a gradient or an asymmetry that the structure's symmetry forbids. Where it makes a site's atoms differ, the largest is given. An NQR line leaves out the hyperfine field of that order, which would split it.", "The remaining notes are on the crystal's structure and ground state.", "A partly filled 5f shell has several states in r²SCAN, and a calculation can end in one that is up to 0.1 eV per atom above the lowest, with another gap and another ranking of the magnetic orders.", "The ground state's moments on uranium are the spins alone, without the orbital moments that spin–orbit coupling brings. The real moments on uranium, and their order, may be quite different, or they may vanish.", "r²SCAN puts the filled 5f levels of uranium too high and the empty ones too low, so the real gap may be much wider than r²SCAN's.", "With spin–orbit coupling a gap in r²SCAN+rVV10 is usually too narrow, so it needn't be nearer the real one than the gap without.", "r²SCAN+rVV10 can choose the wrong magnetic order, or give one to a crystal that really has none."], "caution": "Some of these results are doubtful; see the notes after them.", "values": {"sites": {"Rb": {"Vzz_1e21_V_per_m2": 2.13, "asymmetry": 0.01, "isotope": "87Rb", "quadrupole_coupling_size_MHz": 6.88, "highest_NQR_line_MHz": 3.44}, "Li": {"Vzz_1e21_V_per_m2": 0.055, "asymmetry": 0.85, "Vzz_axis": "along b", "isotope": "7Li", "quadrupole_coupling_size_MHz": 0.053, "highest_NQR_line_MHz": 0.03}, "U": {"Vzz_1e21_V_per_m2": null}, "S1": {"Vzz_1e21_V_per_m2": 0.179, "asymmetry": 0.49, "isotope": "33S", "quadrupole_coupling_size_MHz": 0.3, "highest_NQR_line_MHz": 0.156}, "S2": {"Vzz_1e21_V_per_m2": 0.74, "asymmetry": 0.86, "isotope": "33S", "quadrupole_coupling_size_MHz": 1.25, "highest_NQR_line_MHz": 0.697}}}, "structure": {"cell": {"a": 4.116, "b": 13.987, "c": 10.547}, "sites": [["Rb", "4c", 0, 0.2605, 0.25], ["Li", "4c", 0, 0.5387, 0.25], ["U", "4a", 0, 0, 0], ["S", "4c", 0, 0.9492, 0.25], ["S", "8f", 0, 0.3789, 0.5518]], "relaxed_in": "r²SCAN+rVV10", "starting_structure": "a calculated one from the Open Quantum Materials Database"}, "ground_state": {"method": "r²SCAN+rVV10", "program": "dft", "energy_above_hull_meV_per_atom": 0, "magnetic_order": "antiferromagnetic"}, "notes_on_the_results": {"notes": ["In 10²¹ V/m², Vzz comes out as −13.3 (asymmetry 0.89) at U. That isn't given as a value, since the f shell may be partly filled, and this calculation can't be relied on for which of its orbitals are filled.", "Where the asymmetry is near 1, Vzz's sign and axis say little.", "The remaining notes are on the crystal's structure and ground state.", "In its magnetic order, a distortion shifts atoms by up to 0.01 Å, which is averaged out in the structure that is given."]}, "run_times": {"this_property": ["r²SCAN+rVV10 single point with electric field gradients (24 atoms, 144 k-points, spin-polarised): 9.2 min on 16 vCPUs (Intel Xeon)."]}}